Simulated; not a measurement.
{"formula": "NaPaBr6", "space_group": "C2/m", "property": "orbital make-up of the electronic states", "method": {"name": "r²SCAN+rVV10, with Löwdin's projections of the states", "program": "our DFT code", "known_error": "In our tests on 61 crystals, our DFT code and VASP agreed within 0.05 eV on a centre and 1 point on a share nine times in ten, but another choice of orbitals often changes a share by 10 to 60% of itself, and typically moves a centre by 0.1 eV, or by 0.3 for an early metal's d and 0.7 for a metal's p."}, "notes": ["Our DFT code projects the states on free atoms' orbitals, made orthogonal by Löwdin's method, and our own script averages over energy, so counts and shares are approximate.", "A shell's centre is the mean energy of the middle 80% of its filled states, over all its element's atoms, and its marks are the means around their 10% and 90% points. Its count includes its share of the bonds, so a formally empty shell has one too.", "Energies are from the valence-band top, and states are counted down to −12 eV, or −17 for Pa 6d and Br 4p. A shell may have gaps between its marks, so its centre is a mean and needn't be a level. Weight in a distant band can pull a mark far out, and the centre too.", "In reality the 5f states of Pa are much changed by spin–orbit coupling and by correlation, which are left out, so their figures are only a rough guide.", "The shares of the highest filled and the lowest empty state are means over any states that are degenerate with them. Those within 0.3 eV can differ, since a flatter band nearby can outweigh that state.", "The rest of the states lies in shells that aren't named, such as most elements' outer s, or in no orbital, as between the atoms. Most metals' empty p shells aren't projected on, so their neighbours' counts and shares take in part of that weight.", "The d shell of Pa is wide enough to take in part of the neighbours' states, so its weight in the filled states can be too high.", "These states are calculated without spin–orbit coupling, which would split Br 4p.", "The remaining notes are on the crystal's structure and ground state.", "Few compounds of Pa have been made, so a missing competing phase is likelier than usual.", "Where empty 5f levels set the gap, that in r²SCAN+rVV10 can be far narrower than a hybrid functional's, and we haven't tested it against measurement.", "With spin–orbit coupling a gap in r²SCAN+rVV10 is usually too narrow, so it needn't be nearer the real one than the gap without."], "values": {"filled_shells": {"Pa 6d": {"electrons_per_atom": 2.6, "centre_eV": null, "lower_mark_eV": null, "upper_mark_eV": -1.4}, "Pa 5f": {"electrons_per_atom": 1.6, "centre_eV": -0.94, "lower_mark_eV": -1.5, "upper_mark_eV": -0.5}, "Br 4p": {"electrons_per_atom": 5.2, "centre_eV": -1.24, "lower_mark_eV": -2.5, "upper_mark_eV": -0.3}}, "shares_within_0.3_eV_of_the_valence_band_top_percent": {"Br 4p": 98, "Pa 5f": 1}, "shares_within_0.3_eV_of_the_conduction_band_bottom_percent": {"Pa 5f": 94, "Br 4p": 6, "the rest": 1}, "shares_of_the_highest_filled_state_percent": {"Br 4p": 100}, "shares_of_the_lowest_empty_state_percent": {"Pa 5f": 100}}, "structure": {"cell": {"a": 7.053, "b": 11.616, "c": 6.919, "beta": 107.86}, "sites": [["Na", "2a", 0, 0, 0], ["Pa", "2d", 0, 0.5, 0.5], ["Br", "4i", 0.2513, 0, 0.7282], ["Br", "8j", 0.2243, 0.3347, 0.7426]], "relaxed_in": "r²SCAN+rVV10", "starting_structure": "a calculated one from the Alexandria database"}, "ground_state": {"method": "r²SCAN+rVV10", "program": "our DFT code", "energy_above_hull_meV_per_atom": 0, "magnetic_order": "none"}, "notes_on_the_results": {"notes": ["Part of Pa 6d lies far down, among the s bands, which pull its lower mark down to −13.6 eV, and can pull its centre too, which comes out at −3.82 eV, so neither is given as a value."]}, "run_times": {"this_property": ["Our DFT code, r²SCAN+rVV10 single point with density of states (8 atoms, 100 k-points, 900-point k-mesh for the density of states): 43 s on 16 vCPUs (Intel Xeon)."]}}